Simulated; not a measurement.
{"formula": "Na5TlF6", "space_group": "C2/m", "property": "spin–orbit splittings at the band edges", "method": {"name": "r²SCAN with spin–orbit coupling", "program": "dft", "known_error": "In our tests on 11 semiconductors with no atom heavier than tellurium, r²SCAN's split-off energies were typically 5% under the measured ones (in Carrier and Wei, arXiv:cond-mat/0403409), while its gaps are usually too narrow, and its spin splittings have had only one test against measurement (Sakano et al., arXiv:1205.3005)."}, "notes": ["The bands, and so the gap, were made self-consistent with spin–orbit coupling, with no atom moved.", "The crystal has an inversion, which with time reversal keeps every level twofold, so no band's spins are split.", "Coordinates of k are in the reciprocal axes of the conventional cell.", "The remaining notes are on the crystal's structure and ground state.", "Without spin–orbit coupling, the gap in r²SCAN of a halide of Tl or Pb is typically about 10% too narrow.", "With spin–orbit coupling a gap in r²SCAN is usually too narrow, so it needn't be nearer the real one than the gap without."], "values": {"r²SCAN_gap_without_the_coupling_eV": 4.69, "r²SCAN_gap_with_the_coupling_eV": 4.47, "valence_top_at": "zone-boundary point k = (0, 1, 0.5)", "conduction_bottom_at": "zone-boundary point k = (0, 0, 0.5)", "valence_spin_splitting_meV": 0, "valence_spin_splitting_coefficient_α_eV_Å": 0, "conduction_spin_splitting_meV": 0, "conduction_spin_splitting_coefficient_α_eV_Å": 0}, "structure": {"cell": {"a": 5.917, "b": 10.205, "c": 5.879, "beta": 109.97}, "sites": [["Na", "2a", 0, 0, 0], ["Na", "4g", 0, 0.3355, 0], ["Na", "4h", 0, 0.1678, 0.5], ["Tl", "2d", 0, 0.5, 0.5], ["F", "4i", 0.2292, 0, 0.7746], ["F", "8j", 0.2265, 0.1836, 0.2403]], "relaxed_in": "r²SCAN", "starting_structure": "a calculated one from the Alexandria database"}, "ground_state": {"method": "r²SCAN", "program": "dft", "energy_above_hull_meV_per_atom": 63, "magnetic_order": "none"}, "notes_on_the_results": {"notes": ["Without the coupling, neither edge is a threefold level that lies clear of the other bands, so no split-off energy is given."]}, "run_times": {"this_property": ["r²SCAN+SOC single point with band energies (12 atoms, 4×4×4 k-mesh, with a search for the band edges over many further k-points): 10 s on 16 vCPUs (Intel Xeon)."]}}